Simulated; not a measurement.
{"material": "amorphous SiO₂/largely crystalline HfO₂ with an oxide layer of 75% Pa and 25% B", "family": "dipole layers between amorphous silica and largely crystalline hafnia", "design": {"dopant": "B", "codopant": "Pa", "share": 75}, "added_cations_1e14_per_cm2": {"B": 1.81, "Pa": 5.44}, "method": "Learned potentials made this structure. NEP89 quenched the two films, and PET-MAD relaxed them, and then, with every mass set to 25 u, melted the middle of the stack at 5000 K, held it at 3200 K for 4.5 ps, cooled it to 1400 K in 9 ps and then to 100 K, and relaxed it. r²SCAN at 500 eV (PAW, Γ point, dipole correction) then relaxed it for up to 12 steps, towards 0.12 eV/Å. Atoms tagged 0 stayed where the potentials put them, and those tagged 2 moved as one body. The undoped stacks' and crystalline oxides' values were calculated beforehand in the DFT code, with the same PAW files. A threshold shift is the vacuum step of a blank, which is the same stack with a layer of HfO₂, less this stack's.", "check_against_measurements": "This method missed its check: for six elements, differences between mean shifts were 0.32 V off, where 0.25 was allowed and predicting no change gives 0.44. That supports a large change's direction, and not its size. The other quantities are unchecked. No measured shift was compared for B. No measured shift was compared for Pa.", "limits": "There is no silicon channel, gate metal or fixed charge, and the layer was put at the interface by hand. The potentials have no explicit long-range electrostatics. PET-MAD's energies favour large dipoles more than r²SCAN's do, so it probably exaggerates differences between layers. The slab's free faces can set its gap. The melt's height is fixed by an assumed volume for each oxide, which the added thickness mostly repeats.", "note": "This is one small glass. Its step scatters from glass to glass by 0.6 to 1.2 V, depending on the layer, so only the mean of many is a prediction. A state's shares are as the DFT code divides it among the atoms, and another division would give other shares.", "zero_of_the_shifts": "The blank only adds HfO₂ to HfO₂, which should shift nothing, yet its vacuum step lies 0.26 ± 0.05 V from that of the stack with no layer, for an unknown cause. So the zero of these shifts is unsure by about that much, and those from the blank were mostly more negative than the measured ones. This layer's mean shift is negative from the blank and positive from the stack with no layer, so the calculation doesn't show which way it moves a threshold.", "threshold_shift_of_all_cells_V": {"mean": -0.244, "standard_error": 0.064, "cells": 126, "mean_from_the_stack_with_no_layer": 0.022}, "r2SCAN": {"vacuum_step_hafnia_less_silica_eV": -0.814, "slab_gap_eV": 2.531, "highest_filled_state_shares": {"O": 0.95, "Si": 0.0, "Hf": 0.05, "B": 0.0, "Pa": 0.0}, "lowest_empty_state_shares": {"O": 0.1, "Si": 0.0, "Hf": 0.0, "B": 0.0, "Pa": 0.89}, "threshold_shift_V": -0.604, "largest_force_left_eV_per_angstrom": 0.066, "dopants": {"B": {"effective_coordination_number": 2.99, "oxygen_bond_angstrom": 1.37, "share_of_its_oxygens_on_Si": 0.67, "share_of_its_oxygens_on_Hf": 0.0}, "Pa": {"effective_coordination_number": 5.09, "oxygen_bond_angstrom": 2.175, "share_of_its_oxygens_on_Si": 0.67, "share_of_its_oxygens_on_Hf": 0.23}}, "Si_O_Si_bridges": 35, "oxygens_on_one_Si": 26, "O_O_bonds": 0}, "structure_from_the_learned_potentials": {"cell_angstrom": [10.5, 10.5, 30.0], "elements": "O O O O O O Si O O O O O Si Si O O Si O O Si O O Si Si O O O Si O Si Si O O O O O Si O O O Si O O Si Si Si O Si Si Si Si Si O O Si Si O O O O O Si O O Si O O O O O O O Hf O Hf Hf O Hf Hf Hf O Hf O O O O O O O Hf Hf O Hf Hf O O O O Hf O O O Hf O O O O Hf O O O O O Hf O O O Hf Hf Hf O Hf O O O Hf Hf O O O O O O O O O O Hf Hf O O O Hf O O O O O B Pa O Pa O O B O O O O O Pa O Pa Pa O O O Pa O O", "tags": "11011101000011110100001111110101011001101010001011111001111110011000000121112121222212212121211121221121211211122111211112222122112212222121112211111111111111111111111111", "positions_angstrom": [[8.871, 0.466, 17.133], [7.733, 6.816, 15.472], [5.738, 10.232, 6.474], [7.709, 9.118, 18.68], [1.722, 8.79, 16.794], [4.485, 2.717, 9.36], [6.43, 6.566, 7.702], [9.13, 9.245, 14.081], [1.25, 0.537, 7.587], [0.655, 1.933, 5.467], [3.642, 8.702, 6.912], [6.142, 5.999, 9.224], [4.394, 3.517, 10.798], [4.796, 6.33, 10.142], [10.042, 1.374, 9.287], [4.864, 6.84, 11.705], [0.728, 7.141, 8.103], [2.175, 1.635, 9.724], [9.621, 7.134, 5.557], [8.644, 1.46, 8.442], [10.139, 5.967, 7.861], [3.02, 0.403, 5.794], [2.618, 2.068, 15.786], [8.136, 5.355, 15.061], [8.623, 3.923, 11.191], [8.402, 5.327, 13.476], [0.16, 4.096, 13.079], [9.534, 4.593, 17.491], [0.461, 9.756, 5.362], [9.06, 4.027, 12.751], [0.999, 1.764, 8.624], [3.919, 4.994, 10.344], [2.16, 6.698, 7.451], [0.944, 7.474, 9.654], [2.118, 3.615, 15.844], [4.944, 6.432, 6.988], [1.363, 0.512, 5.971], [7.663, 2.591, 9.126], [3.809, 7.709, 14.052], [7.773, 0.113, 8.215], [3.817, 1.296, 9.6], [8.379, 9.39, 6.045], [8.293, 2.792, 13.472], [7.14, 9.61, 7.102], [4.124, 10.233, 6.852], [3.674, 7.267, 7.623], [3.287, 2.793, 11.724], [10.28, 2.947, 6.452], [1.245, 8.25, 11.028], [5.07, 0.169, 12.356], [10.469, 8.482, 13.52], [7.427, 2.91, 10.701], [7.058, 4.245, 15.63], [0.056, 8.493, 7.508], [9.87, 8.713, 6.055], [3.538, 6.782, 12.699], [10.373, 8.294, 11.915], [10.394, 1.078, 12.218], [5.993, 3.538, 11.201], [2.306, 7.346, 11.84], [8.751, 5.906, 17.889], [9.252, 5.818, 6.504], [8.962, 2.128, 6.99], [2.054, 1.541, 14.35], [0.686, 7.596, 17.206], [9.746, 4.379, 5.861], [3.961, 7.389, 9.218], [6.796, 8.162, 7.766], [7.65, 5.815, 6.91], [4.055, 0.388, 8.345], [0.745, 3.134, 7.767], [1.763, 9.777, 10.938], [5.272, 6.69, 23.108], [5.297, 4.235, 20.836], [5.11, 0.452, 19.301], [7.744, 7.516, 17.335], [5.271, 2.806, 24.582], [7.214, 8.169, 20.486], [3.521, 4.102, 24.212], [1.735, 0.541, 19.337], [1.772, 2.807, 24.584], [7.023, 9.353, 24.209], [0.022, 0.323, 22.823], [7.021, 2.852, 22.627], [5.67, 7.619, 16.844], [5.274, 8.058, 24.579], [5.271, 10.498, 24.634], [3.804, 9.669, 12.742], [3.52, 2.851, 22.627], [1.843, 5.629, 19.206], [3.522, 9.353, 24.209], [3.961, 9.827, 15.086], [7.019, 4.102, 24.212], [10.34, 3.189, 20.486], [5.385, 9.366, 20.48], [8.634, 4.172, 20.385], [3.522, 0.324, 22.82], [4.514, 0.555, 10.874], [8.77, 6.688, 23.11], [0.025, 8.103, 22.623], [1.437, 6.221, 16.723], [6.268, 3.936, 18.493], [0.022, 9.35, 24.21], [1.849, 1.702, 20.997], [3.523, 5.575, 22.822], [5.35, 10.407, 17.396], [5.25, 1.71, 20.982], [1.771, 6.688, 23.107], [0.029, 1.726, 19.139], [0.122, 9.78, 18.894], [6.758, 6.809, 19.036], [8.772, 8.057, 24.58], [8.771, 10.499, 24.638], [7.019, 3.05, 20.486], [0.296, 4.407, 18.51], [3.503, 4.498, 18.948], [0.023, 2.85, 22.63], [8.876, 0.355, 19.227], [0.014, 8.358, 20.523], [3.488, 3.107, 20.538], [8.702, 1.701, 20.952], [5.273, 1.439, 23.109], [3.523, 8.102, 22.625], [1.771, 5.248, 24.635], [5.271, 5.248, 24.636], [5.199, 5.616, 19.376], [1.772, 1.438, 23.111], [8.773, 2.808, 24.584], [4.302, 2.071, 15.71], [1.654, 4.224, 20.667], [8.768, 5.248, 24.638], [7.02, 5.574, 22.822], [1.851, 6.884, 20.923], [7.025, 8.103, 22.624], [1.771, 8.057, 24.578], [7.024, 0.326, 22.821], [1.773, 10.498, 24.637], [3.508, 8.304, 20.538], [0.021, 4.102, 24.213], [8.759, 3.164, 17.504], [5.162, 6.899, 21.009], [8.874, 7.04, 20.979], [8.774, 1.44, 23.112], [0.019, 5.575, 22.824], [9.763, 8.198, 16.704], [9.633, 4.824, 15.794], [6.472, 10.001, 12.666], [0.37, 7.026, 14.165], [3.826, 9.072, 13.986], [6.843, 2.601, 16.918], [7.587, 1.427, 11.347], [1.256, 5.158, 14.646], [1.914, 1.092, 16.914], [1.106, 9.581, 13.976], [5.155, 1.536, 14.724], [3.383, 9.694, 18.926], [6.975, 1.47, 18.989], [4.788, 1.401, 13.414], [8.852, 9.549, 20.812], [0.563, 7.264, 18.808], [4.064, 8.76, 16.954], [3.03, 5.425, 13.429], [8.309, 0.704, 13.213], [1.859, 0.952, 12.328], [1.777, 9.488, 20.784], [6.472, 1.34, 15.1], [3.525, 1.727, 19.058], [0.023, 10.395, 16.007], [9.721, 1.27, 14.836], [3.596, 7.039, 18.876]]}, "structure_after_r2SCAN": {"cell_angstrom": [10.5, 10.5, 30.0], "elements": "O O O O O O Si O O O O O Si Si O O Si O O Si O O Si Si O O O Si O Si Si O O O O O Si O O O Si O O Si Si Si O Si Si Si Si Si O O Si Si O O O O O Si O O Si O O O O O O O Hf O Hf Hf O Hf Hf Hf O Hf O O O O O O O Hf Hf O Hf Hf O O O O Hf O O O Hf O O O O Hf O O O O O Hf O O O Hf Hf Hf O Hf O O O Hf Hf O O O O O O O O O O Hf Hf O O O Hf O O O O O B Pa O Pa O O B O O O O O Pa O Pa Pa O O O Pa O O", "tags": "11011101000011110100001111110101011001101010001011111001111110011000000121112121222212212121211121221121211211122111211112222122112212222121112211111111111111111111111111", "positions_angstrom": [[9.16, 0.707, 17.27], [8.052, 6.636, 15.664], [5.738, 10.232, 6.474], [8.258, 9.162, 18.787], [2.215, 8.905, 16.823], [4.492, 2.766, 9.36], [6.43, 6.566, 7.702], [9.212, 9.225, 14.089], [1.25, 0.537, 7.587], [0.655, 1.933, 5.467], [3.642, 8.702, 6.912], [6.142, 5.999, 9.224], [4.467, 3.533, 10.82], [4.829, 6.362, 10.143], [10.049, 1.357, 9.279], [4.99, 6.957, 11.659], [0.728, 7.141, 8.103], [2.191, 1.657, 9.724], [9.621, 7.134, 5.557], [8.644, 1.46, 8.442], [10.139, 5.967, 7.861], [3.02, 0.403, 5.794], [2.952, 2.124, 15.703], [8.497, 5.196, 15.217], [8.725, 3.903, 11.272], [8.694, 5.217, 13.618], [0.408, 4.008, 13.061], [10.049, 4.697, 17.632], [0.461, 9.756, 5.362], [9.294, 3.945, 12.798], [0.999, 1.764, 8.624], [3.976, 5.023, 10.439], [2.16, 6.698, 7.451], [0.969, 7.496, 9.658], [2.415, 3.66, 15.729], [4.944, 6.432, 6.988], [1.363, 0.512, 5.971], [7.71, 2.584, 9.188], [3.995, 7.876, 13.979], [7.773, 0.113, 8.215], [3.847, 1.329, 9.581], [8.379, 9.39, 6.045], [8.586, 2.682, 13.516], [7.14, 9.61, 7.102], [4.124, 10.233, 6.852], [3.674, 7.267, 7.623], [3.37, 2.764, 11.75], [10.28, 2.947, 6.452], [1.317, 8.279, 11.021], [5.198, 0.281, 12.324], [10.566, 8.473, 13.566], [7.515, 2.908, 10.767], [7.542, 4.0, 15.782], [0.056, 8.493, 7.508], [9.87, 8.713, 6.055], [3.696, 6.917, 12.672], [10.478, 8.302, 11.954], [10.445, 0.967, 12.29], [6.067, 3.543, 11.206], [2.434, 7.424, 11.817], [9.397, 6.093, 17.973], [9.252, 5.818, 6.504], [8.962, 2.128, 6.99], [2.257, 1.473, 14.366], [1.169, 7.698, 17.211], [9.746, 4.379, 5.861], [3.961, 7.389, 9.218], [6.796, 8.162, 7.766], [7.65, 5.815, 6.91], [4.055, 0.388, 8.345], [0.745, 3.134, 7.767], [1.823, 9.818, 10.95], [5.801, 6.763, 23.197], [5.818, 4.325, 20.955], [5.61, 0.564, 19.457], [8.25, 7.613, 17.392], [5.8, 2.879, 24.67], [7.722, 8.182, 20.555], [4.051, 4.175, 24.3], [2.228, 0.603, 19.456], [2.301, 2.88, 24.672], [7.552, 9.426, 24.298], [0.551, 0.396, 22.912], [7.551, 2.925, 22.716], [6.237, 8.031, 16.853], [5.803, 8.131, 24.668], [5.8, 10.571, 24.722], [3.844, 9.937, 12.821], [4.049, 2.924, 22.715], [2.373, 5.706, 19.328], [4.051, 9.426, 24.298], [4.312, 9.906, 15.125], [7.548, 4.175, 24.3], [10.867, 3.254, 20.602], [5.906, 9.429, 20.547], [9.173, 4.252, 20.502], [4.051, 0.397, 22.908], [4.612, 0.606, 10.835], [9.299, 6.761, 23.198], [0.554, 8.176, 22.711], [1.76, 6.334, 16.552], [6.755, 3.843, 18.631], [0.551, 9.423, 24.299], [2.336, 1.779, 21.099], [4.052, 5.648, 22.911], [5.809, 10.724, 17.481], [5.745, 1.808, 21.078], [2.3, 6.761, 23.196], [0.553, 1.797, 19.233], [0.605, 9.853, 18.942], [7.245, 6.856, 19.018], [9.301, 8.13, 24.669], [9.3, 10.572, 24.727], [7.544, 3.14, 20.572], [0.867, 4.502, 18.565], [4.006, 4.559, 19.052], [0.552, 2.923, 22.718], [9.396, 0.425, 19.386], [0.526, 8.414, 20.591], [3.99, 3.185, 20.649], [9.254, 1.782, 21.053], [5.802, 1.512, 23.197], [4.052, 8.174, 22.713], [2.3, 5.321, 24.723], [5.8, 5.321, 24.724], [5.742, 5.594, 19.423], [2.301, 1.511, 23.2], [9.302, 2.881, 24.673], [4.598, 2.141, 15.599], [2.172, 4.31, 20.78], [9.297, 5.321, 24.726], [7.549, 5.647, 22.91], [2.375, 6.961, 21.001], [7.554, 8.176, 22.712], [2.3, 8.13, 24.667], [7.553, 0.399, 22.91], [2.302, 10.571, 24.725], [4.052, 8.335, 20.604], [0.55, 4.175, 24.302], [9.234, 3.306, 17.775], [5.718, 6.96, 21.057], [9.4, 7.098, 21.027], [9.303, 1.513, 23.201], [0.548, 5.648, 22.912], [10.249, 8.37, 16.711], [10.042, 4.779, 15.9], [6.524, 9.96, 12.639], [0.488, 7.004, 14.156], [4.015, 9.23, 14.006], [7.542, 2.331, 17.065], [7.67, 1.44, 11.443], [1.487, 5.205, 14.601], [2.304, 1.186, 16.898], [1.22, 9.557, 14.041], [5.507, 1.632, 14.678], [3.915, 9.768, 18.998], [7.503, 1.457, 19.2], [5.19, 1.565, 13.34], [9.375, 9.603, 20.928], [1.159, 7.363, 18.814], [4.56, 8.995, 17.043], [3.24, 5.55, 13.414], [8.353, 0.634, 13.274], [1.907, 1.001, 12.305], [2.296, 9.546, 20.84], [6.786, 1.314, 15.078], [3.981, 1.787, 19.185], [0.472, 10.51, 16.048], [9.954, 1.182, 14.936], [4.139, 7.106, 18.91]]}, "run_times": ["melt and quench of 2 cells with the learned potential PET-MAD, 64 runs (170 atoms): 2,174 to 5,826 s each on 4 vCPUs (AMD EPYC, Intel Xeon).", "r²SCAN relaxation, 128 runs (170 atoms): 224 to 2,794 s each on 16 vCPUs (AMD EPYC, Intel Xeon).", "HSE06 single point, 4 runs (170 atoms): 547 to 1,471 s each on 16 vCPUs (AMD EPYC, Intel Xeon)."]}